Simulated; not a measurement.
{"material": "amorphous TiO₂", "defect": "electrons trapped by the film itself, singly and as a closed-shell pair", "method": "These results are calculated by density functional theory, in the hybrid HSE06 unless a key names another functional. The film is modelled by 6 periodic cells, with no surface, which were chosen from 8 for a low energy and a wide gap. First the learned potential PET-MAD-S 1.6 quenched them from the melt at about 50 K/ps, with springs to keep hot anions from pairing. r²SCAN then aged each by keeping whichever of over 100 local disturbances lowered it, and r²SCAN+rVV10 relaxed it to zero stress. Plain r²SCAN then relaxed its atoms once more. Each site is one cell, with the deepest trap that was found in it at each charge. A pair can lie elsewhere than a single carrier, or switch several bonds, so U needn't be one trap's. Our plane-wave PAW DFT code relaxed each charge at fixed volume and spin, first in r²SCAN (500 eV) from distorted starts and from the neighbouring charges' structures, and then in HSE06 (450 eV) from the best of those, at Γ. Spin–orbit coupling and zero-point motion are left out. Charged cells have Kumagai and Oba's correction, and vertical levels that of Gake et al., both in our own code, with the film's dielectric constants from perturbation theory in r²SCAN, at Γ in one to three of its cells.", "known_error": "In our tests, mostly on vacancies, H and main-group guests in oxides and nitrides, a site's thermodynamic level in HSE06 moved by 0.05 eV in VASP at the same structures (root mean square), by 0.2 in a cell four times as large, and by 0.2 with 60% more starts, which moved a mean of six sites by 0.1. Most hardly moved, and a few by 1 eV or more. Those starts moved HSE06's vertical levels by 0.4 eV, and formation energies in both HSE06 and r²SCAN by 0.2, apart from two sites in Si₃N₄. Where we compared them, HSE06's gaps of such cells lay from about 1.5 eV under measured ones (SiO₂ and AlN) to about 1 over (Nb₂O₅), so whether a level near an edge is in a real film's gap isn't settled.", "check_against_measurements": "In HSE06, eleven vertical levels in amorphous oxides were 0.9 eV from measured absorption, photoemission and detrapping energies (root mean square), which misses our bar of 0.6, though an absorption also has the attraction that these leave out. The error in a change was 1.2 eV, against 2.1 for predicting none. HSE06's thermodynamic levels in two silicate glasses failed against redox potentials in melts: under 80% of pairs were in order, and changes were worse than predicting none. A melt compensates each charge and these cells don't, and the errors follow the defect's charge, by about 1 eV for each unit.", "definitions": "A level is the Fermi level at which two relaxed charges are equal in energy, whatever barrier lies between them. A vertical level keeps the atoms of its first charge, and has no attraction between electron and hole. Each method's edges are its own highest filled and lowest empty levels of the same cell with nothing added. They can be tail states, and they and the film's own traps can lie on the miscoordinated atoms that a fast quench leaves. U is the level at which a charge gains an electron less that at which it loses one. A carrier counts as spread if under about half of it lies in a sphere of 15 atoms' volume. So small a cell can't hold a shallow, hydrogen-like state. A state with no unpaired electron is spin-restricted. Each method has its own state of each charge, which is the lowest that it found, except that one with a spread carrier has to be 0.7 eV lower to count. Charges that weren't tried can be lower, as the film itself can trap further carriers. A bond is any contact within 0.45 Å of the covalent radii's sum that no third atom bridges at over 80°. An atom's spin or share is that in its Voronoi cell.", "charges_tried": ["0", "−1", "−2"], "site": "5 of 6", "the_host_cells_atoms_by_number_of_bonds_in_r2scan": {"O": {"2": 16, "3": 49, "4": 7}, "Ti": {"5": 12, "6": 21, "7": 3}}, "structure_before_relaxing_made_from_the_r2scan_host": {"lattice_angstrom": [[10.598, 0.088, -0.123], [0.089, 10.547, -0.091], [-0.128, -0.089, 11.126]], "positions_angstrom": {"O1": [3.13, 9.48, 5.54], "O2": [3.75, 8.34, 9.42], "O3": [0.63, 1.91, 8.08], "O4": [7.34, 2.26, 3.4], "O5": [7.53, 2.37, 9.15], "O6": [6.27, 10.16, 5.37], "O7": [8.81, 9.53, 0.02], "O8": [8.12, 7.13, 4.63], "O9": [8.92, 0.26, 5.01], "O10": [9.63, 1.46, 10.42], "O11": [5.44, 4.07, 9.72], "O12": [1.95, 5.38, 2.14], "O13": [6.67, 7.08, 6.96], "O14": [5.39, 8.2, 3.67], "O15": [3.64, 4.04, 0.66], "O16": [0.79, 0.66, 3.8], "O17": [9.02, 5.43, 6.49], "O18": [6.1, 1.52, 6.97], "O19": [10.34, 7.64, 5.94], "O20": [7.91, 5.31, 10.35], "O21": [2.17, 3.1, 3.22], "O22": [5.11, 6.12, 11.08], "O23": [2.23, 6.89, 5.01], "O24": [5.13, 3.42, 3.04], "O25": [3.52, 4.98, 4.67], "O26": [7.21, 5.79, 2.03], "O27": [8.35, 9.03, 6.47], "O28": [0.64, 10.0, 6.58], "O29": [6.01, 10.56, 2.42], "O30": [3.5, 0.93, 7.66], "O31": [9.66, 4.08, 8.82], "O32": [0.9, 4.98, 6.38], "O33": [2.56, 6.31, 10.87], "O34": [4.18, 6.16, 2.51], "O35": [1.37, 2.35, 0.89], "O36": [4.38, 1.67, 1.07], "O37": [5.25, 1.43, 9.38], "O38": [9.12, 7.21, 8.45], "O39": [0.69, 5.95, 9.11], "O40": [3.6, 5.98, 8.48], "O41": [7.16, 1.04, 0.64], "O42": [3.0, 0.09, 2.86], "O43": [9.89, 7.13, 0.0], "O44": [0.43, 8.78, 4.14], "O45": [6.05, 5.76, 4.3], "O46": [0.76, 10.27, 1.14], "O47": [2.78, 3.23, 9.5], "O48": [1.81, 7.35, 7.38], "O49": [5.58, 9.85, 10.35], "O50": [8.08, 4.43, 4.51], "O51": [7.53, 10.13, 8.44], "O52": [6.28, 7.63, 9.26], "O53": [3.29, 3.84, 7.0], "O54": [4.33, 6.8, 6.23], "O55": [10.52, 4.6, 0.42], "O56": [8.95, 1.49, 7.19], "O57": [2.75, 0.55, 10.2], "O58": [6.61, 8.27, 1.22], "O59": [4.0, 8.55, 0.94], "O60": [9.91, 2.73, 2.27], "O61": [2.97, 8.24, 3.13], "O62": [1.12, 8.0, 1.58], "O63": [0.93, 8.61, 9.83], "O64": [8.27, 8.79, 3.0], "O65": [1.73, 1.91, 5.9], "O66": [6.5, 4.29, 7.0], "O67": [9.08, 0.44, 2.24], "O68": [4.9, 9.3, 7.54], "O69": [9.97, 2.68, 5.0], "O70": [6.81, 3.5, 1.24], "O71": [4.1, 1.34, 4.84], "O72": [-0.13, 4.94, 3.57], "Ti73": [7.53, 0.26, 6.55], "Ti74": [-0.62, 4.42, 5.19], "Ti75": [2.81, 5.58, 6.51], "Ti76": [0.62, 4.04, 2.14], "Ti77": [2.39, 1.54, 4.17], "Ti78": [2.83, 2.16, 11.14], "Ti79": [10.36, 1.41, 0.96], "Ti80": [6.63, 4.93, 0.08], "Ti81": [4.56, 0.14, 6.1], "Ti82": [7.0, 7.32, 3.13], "Ti83": [5.91, 1.85, 1.92], "Ti84": [4.88, 7.5, 7.9], "Ti85": [9.0, 1.65, 3.63], "Ti86": [9.2, 8.66, 4.8], "Ti87": [9.77, 5.48, 10.18], "Ti88": [9.52, 2.36, 8.8], "Ti89": [4.16, 10.36, 9.14], "Ti90": [2.43, 2.4, 7.66], "Ti91": [1.58, 8.54, 5.8], "Ti92": [3.72, 4.79, 10.17], "Ti93": [6.8, 0.66, 9.95], "Ti94": [6.84, 4.29, 3.14], "Ti95": [7.78, 9.87, 1.47], "Ti96": [1.46, 9.57, 2.8], "Ti97": [2.67, 6.98, 1.54], "Ti98": [10.57, 8.75, 0.02], "Ti99": [10.46, 6.39, 7.28], "Ti100": [7.19, 5.58, 5.88], "Ti101": [4.5, 9.42, 2.48], "Ti102": [0.01, 1.09, 6.36], "Ti103": [2.07, 7.3, 9.3], "Ti104": [7.72, 8.19, 8.07], "Ti105": [3.97, 6.92, 4.31], "Ti106": [6.11, 2.94, 8.19], "Ti107": [3.55, 4.41, 2.94], "Ti108": [5.35, 7.99, 10.91]}}, "gap_in_hse06_ev": 4.22, "gap_in_r2scan_ev": 2.98, "levels": [{"charges": "0/−1", "above_valence_edge_in_hse06_ev": 3.64, "below_conduction_edge_in_hse06_ev": 0.58, "above_valence_edge_in_r2scan_ev": 2.93}, {"charges": "−1/−2", "above_valence_edge_in_hse06_ev": 4.3, "below_conduction_edge_in_hse06_ev": -0.08, "notes_on_hse06": ["Here it lies above the conduction edge, so charge −2 is at best metastable."]}, {"charges": "0/−2", "above_valence_edge_in_hse06_ev": 3.97, "below_conduction_edge_in_hse06_ev": 0.25}], "vertical_levels": [{"from_charge": "−1", "to_charge": "0", "above_valence_edge_in_hse06_ev": 2.76, "below_conduction_edge_in_hse06_ev": 1.45}, {"from_charge": "−2", "to_charge": "−1", "above_valence_edge_in_hse06_ev": 3.57, "below_conduction_edge_in_hse06_ev": 0.65}], "u_by_charge_in_hse06_ev": {"−1": 0.66}, "states_in_hse06": [{"charge": "0", "unpaired_electrons": 0, "lowest_of_the_charges_tried_at_fermi_levels": "below 3.64 eV", "unpaired_electrons_tried_in_either_method": [0], "starts": {"HSE06": 1, "r²SCAN": 2}, "largest_force_ev_per_angstrom": 0.022, "relaxed_positions_of_atoms_that_moved_over_0.15_angstrom": {"O18": [6.32, 1.69, 6.95], "Ti81": [4.4, 0.01, 6.08]}}, {"charge": "−1", "unpaired_electrons": 1, "carriers": "bound", "lowest_of_the_charges_tried_at_fermi_levels": "above 3.64 eV", "correction_included_in_hse06_ev": 0.04, "atoms_with_most_spin": [{"atom": "Ti75", "spin": 0.81, "bonds": "O at 1.96, O at 2.03, O at 2.06, O at 2.12, O at 2.14, O at 2.24, O at 2.24 Å"}], "other_minima": [{"uncorrected_energy_over_this_in_hse06_ev": 0.11, "unpaired_electrons": 1}], "unpaired_electrons_tried_in_either_method": [1], "starts": {"HSE06": 7, "r²SCAN": 8}, "largest_force_ev_per_angstrom": 0.013, "relaxed_positions_of_atoms_that_moved_over_0.15_angstrom": {"O18": [6.33, 1.7, 6.94], "Ti81": [4.38, 0.0, 6.08]}}, {"charge": "−2", "unpaired_electrons": 0, "carriers": "bound", "correction_included_in_hse06_ev": 0.13, "trapped_pairs": [{"what": "a pair of electrons", "mainly_on": [{"atom": "Ti75", "share": 0.29, "bonds": "O at 1.96, O at 1.96, O at 1.99, O at 2.01, O at 2.18, O at 2.34, O at 2.36 Å"}, {"atom": "Ti105", "share": 0.25, "bonds": "O at 1.92, O at 1.94, O at 2.01, O at 2.01, O at 2.11, O at 2.15, O at 2.37 Å"}]}], "other_minima": [{"uncorrected_energy_over_this_in_hse06_ev": 0.11, "unpaired_electrons": 0}], "unpaired_electrons_tried_in_either_method": [0], "starts": {"HSE06": 6, "r²SCAN": 18}, "largest_force_ev_per_angstrom": 0.017, "relaxed_positions_of_atoms_that_moved_over_0.15_angstrom": {"O6": [6.17, 10.18, 5.52], "O18": [6.36, 1.73, 6.94], "Ti75": [2.87, 5.65, 6.34], "Ti81": [4.33, -0.01, 6.09], "Ti91": [1.46, 8.44, 5.8]}}]}